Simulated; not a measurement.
{"subject": "A step of wet etching: the Si–O bond of SiF₂–O in the ring SiF₂O(SiH₂O)₃, attacked in water by H₃O⁺ (hydrolysis), with 3 further water molecules", "context": "The cluster is a free molecule that stands for one site of SiO₂, with no lattice to hold it. The etchant is met in acid baths. Clusters and etchants are crossed systematically, so this needn't be a workable etch, and one step's rate isn't a film's etch rate.", "cluster_smiles": "F[Si:1]1(F)O[SiH2]O[SiH2]O[SiH2][O:2]1", "etchant_smiles": "[OH3+:3]", "numbered_atoms": "1 is the centre, 2 leaves it, and 3 or an atom like it attacks. Protons on N, O, S and halogens are free to move, so the names are of the starting forms.", "total_charge": 1, "method": {"search": "A learned potential (OrbMol-v2), with a correction for the solvent that we fitted to DFT, searched at random for the complexes, intermediates and saddles, with protons passing directly or by way of the other molecules. It kept only paths on which the named etchant breaks the named bond, though a water may bind the centre too, and which leave the cluster's other bonds whole. So an attack by another of the molecules, on another bond or on a capping group may be faster. Most of that search ran on a quicker network that we taught to copy the potential, which then refined the lowest. All structures are closed shells, so no path by way of radicals, or of the solid's own electrons and holes, was searched.", "structures_and_vibrations": "B3LYP-D4 in PySCF, in a C-PCM continuum of water with SMD's radii (but at least 2 Å for metals), then converged the lowest candidates, followed each saddle downhill to both its ends by relaxations in short steps, and gave the vibrations, by differences of its forces. Its basis is def2-SVP on H to F, and def2-TZVP on heavier atoms without the main groups' f functions, with diffuse functions on N, chalcogens and halogens. Every structure, vibration and energy here is from DFT or beyond. ", "energies": "Final energies are single points by PySCF, in the def2-TZVPD basis with density fitting, in SMD's continuum of water at 25 °C, with SMD18's radii for Br and I and at least 2 Å for each metal. Elements past Kr have def2's scalar-relativistic core potentials, and there is no other relativity, no spin–orbit coupling and no counterpoise correction. The second continuum is C-PCM, with 1.2 times the van der Waals radii (1.32 Å for H, and at least 2.4 Å for metals) and no surface tensions. The values in a vacuum are on the same structures. There most ions with two or more negative charges don't bind their last electrons, which only the basis holds in. CCSD(T) is a composite estimate of its basis limit in a vacuum, with ωB97M-V's solvation energy added: Hartree–Fock in quadruple zeta, MP2's correlation extrapolated from triple and quadruple zeta (both by PySCF), and Psi4's DLPNO-CCSD(T) less its local MP2 in triple zeta, with its normal cut-offs, but for a tight one on pairs and looser ones on triples. The bases are jun-cc-pV(n+d)Z for H, B to F and Al to Cl, cc-pwCVnZ for the d block, and aug-cc-pwCVnZ less its highest diffuse shell for the heavier p block, with core potentials from Cu on. The d block's outer cores and the heavier p block's d shells are correlated, and other cores are frozen. On 14 small reactions of ours, the local approximation was 0.014 eV (0.6% of their mean size) from canonical CCSD(T) on average, and at most 0.04 eV (3%), and bound every complex a little too weakly.", "charges_and_bond_orders": "Charges, Wiberg's bond orders (both in intrinsic atomic orbitals) and frontier levels are ωB97M-V's in SMD. Atoms are numbered by their lines in that point's own structure, and angles are in degrees.", "free_energies": "A free energy adds to each method's energy the zero-point and thermal terms of a rigid rotor and harmonic oscillator, with Grimme's free-rotor entropy for soft modes, at 1 mol/L. Each state is the lowest arrangement that was found for it, with no symmetry number or entropy of conformers, so values are for one bond. Changes of conformer and of hydrogen bonds, the moves of protons away from an intermediate's centre or within the reactants' and products' complexes, and a metal's uptake of water are all taken to be fast.", "barriers_and_rates": "The barrier is the largest rise in free energy along the path, from the separate reactants, their complex, or any intermediate that is reached before that rise's top. B3LYP-D4, with estimated thermal terms, judges which minima off the path are so reached. But where such a minimum seemed deep enough to raise the barrier, and its way in lay within about 30 kJ/mol of that top, ωB97M-V at 25 °C settles it for all methods. Every method's barrier is along the path that is lowest by ωB97M-V, which needn't be its own lowest. Rates are Eyring's, with no tunnelling or recrossing. The continuum is that of pure water at 25 °C at every temperature, which is a rough stand-in for a hot or concentrated bath, and its own entropy is counted in the energy. Bringing molecules together costs a gas's entropy here, so a barrier from the separate reactants probably grows too fast with temperature, by roughly 15 kJ/mol in 100 K, and these rates give no reliable activation energy."}, "known_errors": "These calculations missed their check against measurements, in every method. On 31 measured rates of molecules in water, ωB97M-V's barriers are 13 kJ/mol (17%) off on average, which is over a hundredfold in rate. It orders 49 of 53 clearly different pairs of molecules' rates rightly, but its differences are about as far off as the measured ones are large. Against 19 etch rates of Si, Ge and their compounds, each taken as one site's barrier, it's 27 kJ/mol (30%) off, and orders only 16 of 21 clear pairs rightly, so it doesn't predict selectivities. Its 22 activation energies are 30 kJ/mol (51%) too low on average. No molecule tested an oxidation, fluoride's attack on Si, or any bond of Si or Ge but Si–O, and nothing tested HfO₂, ZrO₂, a low-k film or any III–V compound but AlN. For Si–O bonds, ωB97M-V's barriers are 13 kJ/mol (19%) too high on average for four methylsiloxanes with H₃O⁺ and OH⁻, but 30 (30%) too low against six etch rates of silica. H₃O⁺ has to stay beside the bond, and one of its own few waters attacks, so its barrier is probably higher than in a bath. Water's own path also runs in such a bath, so a barrier above water's doesn't mean that this etchant slows the step. In our own tests, three new searches in place of the one, with an earlier and less thorough way of following them up, moved 102 barriers by 4 kJ/mol (6%) on average, 13 of them by over 10, and by at most 26. Converging and vibrating the structures again in a triple-zeta basis on every atom moved 21 smaller cases' barriers by 1.2 kJ/mol (1.4%) on average, and by at most 4. The forces leave out the grid's response. Adding it, on a finer grid, moved 34 structures' free energies by 0.3 kJ/mol on average (0.4% of a typical barrier), and by at most 3.", "separate_reactants": {"about": "The zero of every level is the cluster alone at 1 mol/L, and the etchant together with its waters at 1 mol/L, each in the continuum.", "cluster": {"centre": "Si2", "centre's_charge": 2.09, "centre's_neighbours": [{"atoms": "Si2–O10", "group": "O(Si), which leaves", "length_ang": 1.593, "bond_order": 0.77, "charge": -1.02, "hydrogen_bonds_accepted": 0}, {"atoms": "Si2–F1", "group": "F", "length_ang": 1.594, "bond_order": 0.65, "charge": -0.57, "hydrogen_bonds_accepted": 0, "angle_from_the_leaving_atom": 110}, {"atoms": "Si2–F3", "group": "F", "length_ang": 1.594, "bond_order": 0.65, "charge": -0.57, "hydrogen_bonds_accepted": 0, "angle_from_the_leaving_atom": 109}, {"atoms": "Si2–O4", "group": "O(Si)", "length_ang": 1.593, "bond_order": 0.77, "charge": -1.02, "hydrogen_bonds_accepted": 0, "angle_from_the_leaving_atom": 115}], "highest_filled_eV": -10.868, "lowest_empty_eV": 0.735, "imaginary_modes_counted_as_real_per_cm": ["10i"]}, "etchant_with_its_waters": {"molecules": "H₃O⁺ + 3 H₂O", "highest_filled_eV": -12.24, "imaginary_modes_counted_as_real_per_cm": ["30i"]}}, "mechanism": "associative: the centre takes a new group, and the bond breaks afterwards", "lowest_path_found": [{"point": "the reactants' complex", "molecules": "Si₄H₆O₄F₂ + H₃O⁺ + 3 H₂O", "energy_without_thermal_terms_by_ωB97M-V_kJ_per_mol": -31.4, "centre": "Si2", "centre's_charge": 2.07, "centre's_neighbours": [{"atoms": "Si2–O10", "group": "O(Si), which leaves", "length_ang": 1.595, "bond_order": 0.77, "charge": -1.01, "hydrogen_bonds_accepted": 0}, {"atoms": "Si2–F1", "group": "F", "length_ang": 1.594, "bond_order": 0.65, "charge": -0.57, "hydrogen_bonds_accepted": 0, "angle_from_the_leaving_atom": 108}, {"atoms": "Si2–F3", "group": "F", "length_ang": 1.593, "bond_order": 0.65, "charge": -0.57, "hydrogen_bonds_accepted": 0, "angle_from_the_leaving_atom": 111}, {"atoms": "Si2–O4", "group": "O(Si)", "length_ang": 1.597, "bond_order": 0.76, "charge": -1.01, "hydrogen_bonds_accepted": 0, "angle_from_the_leaving_atom": 115}]}, {"point": "saddle 1", "what": "Between the two ends of its descents, Si2–O12 forms.", "unstable_mode_per_cm": "160i", "that_mode_mostly_changes": ["Si2–O12"], "free_energy_at_25_C_kJ_per_mol": {"ωB97M-V": 75.8, "PBE0-D3(BJ)": 78.1, "r²SCAN-D4": 76.1, "LC-ωPBE-D3(BJ)": 79.5, "ωB97M-V in C-PCM": 89.8}, "energy_without_thermal_terms_by_ωB97M-V_kJ_per_mol": -4.2, "centre": "Si2", "centre's_charge": 2.02, "centre's_neighbours": [{"atoms": "Si2–O10", "group": "O(Si), which leaves", "length_ang": 1.616, "bond_order": 0.73, "charge": -1.01, "hydrogen_bonds_accepted": 0}, {"atoms": "Si2–F1", "group": "F", "length_ang": 1.599, "bond_order": 0.65, "charge": -0.57, "hydrogen_bonds_accepted": 0, "angle_from_the_leaving_atom": 117}, {"atoms": "Si2–F3", "group": "F", "length_ang": 1.636, "bond_order": 0.59, "charge": -0.6, "hydrogen_bonds_accepted": 0, "angle_from_the_leaving_atom": 100}, {"atoms": "Si2–O4", "group": "O(Si)", "length_ang": 1.616, "bond_order": 0.73, "charge": -1.01, "hydrogen_bonds_accepted": 0, "angle_from_the_leaving_atom": 119}, {"atoms": "Si2–O12", "group": "OH₂", "length_ang": 2.331, "bond_order": 0.2, "charge": -0.74, "hydrogen_bonds_accepted": 0, "angle_from_the_leaving_atom": 82}]}, {"point": "intermediate 1", "what": "an adduct", "molecules": "Si₄H₈O₅F₂ + H₃O⁺ + 2 H₂O", "free_energy_at_25_C_kJ_per_mol": {"ωB97M-V": 67.6, "PBE0-D3(BJ)": 70.8, "r²SCAN-D4": 65.8, "LC-ωPBE-D3(BJ)": 68.6, "ωB97M-V in C-PCM": 85.6}, "energy_without_thermal_terms_by_ωB97M-V_kJ_per_mol": -20.7, "centre": "Si2", "centre's_charge": 1.98, "centre's_neighbours": [{"atoms": "Si2–O10", "group": "O(Si), which leaves", "length_ang": 1.664, "bond_order": 0.67, "charge": -1.0, "hydrogen_bonds_accepted": 1}, {"atoms": "Si2–F1", "group": "F", "length_ang": 1.619, "bond_order": 0.63, "charge": -0.58, "hydrogen_bonds_accepted": 0, "angle_from_the_leaving_atom": 118}, {"atoms": "Si2–F3", "group": "F", "length_ang": 1.689, "bond_order": 0.52, "charge": -0.6, "hydrogen_bonds_accepted": 0, "angle_from_the_leaving_atom": 94}, {"atoms": "Si2–O4", "group": "O(Si)", "length_ang": 1.64, "bond_order": 0.7, "charge": -1.02, "hydrogen_bonds_accepted": 0, "angle_from_the_leaving_atom": 116}, {"atoms": "Si2–O14", "group": "OH₂", "length_ang": 1.884, "bond_order": 0.41, "charge": -0.68, "hydrogen_bonds_accepted": 0, "angle_from_the_leaving_atom": 91}]}, {"point": "saddle 2", "what": "Between the two ends of its descents, H23 moves from O13 to O11.", "unstable_mode_per_cm": "391i", "that_mode_mostly_changes": ["O13–H23", "O11–H23"], "free_energy_at_25_C_kJ_per_mol": {"ωB97M-V": 80.1, "PBE0-D3(BJ)": 79.9, "r²SCAN-D4": 71.4, "LC-ωPBE-D3(BJ)": 79.0, "ωB97M-V in C-PCM": 105.5}, "energy_without_thermal_terms_by_ωB97M-V_kJ_per_mol": 3.3, "centre": "Si2", "centre's_charge": 1.97, "centre's_neighbours": [{"atoms": "Si2–O10", "group": "O(Si), which leaves", "length_ang": 1.648, "bond_order": 0.69, "charge": -1.02, "hydrogen_bonds_accepted": 0}, {"atoms": "Si2–F1", "group": "F", "length_ang": 1.699, "bond_order": 0.52, "charge": -0.62, "hydrogen_bonds_accepted": 0, "angle_from_the_leaving_atom": 93}, {"atoms": "Si2–F3", "group": "F", "length_ang": 1.628, "bond_order": 0.61, "charge": -0.59, "hydrogen_bonds_accepted": 0, "angle_from_the_leaving_atom": 120}, {"atoms": "Si2–O4", "group": "O(Si)", "length_ang": 1.649, "bond_order": 0.69, "charge": -1.02, "hydrogen_bonds_accepted": 0, "angle_from_the_leaving_atom": 121}, {"atoms": "Si2–O13", "group": "OH", "length_ang": 1.86, "bond_order": 0.43, "charge": -0.74, "hydrogen_bonds_accepted": 2, "angle_from_the_leaving_atom": 86}], "other_changing_bonds": [{"atoms": "O11–H23", "length_ang": 1.158, "bond_order": 0.47}, {"atoms": "O13–H23", "length_ang": 1.268, "bond_order": 0.36}]}, {"point": "intermediate 2", "what": "an adduct", "molecules": "Si₄H₇O₅F₂⁻ + 2 H₃O⁺ + H₂O", "free_energy_at_25_C_kJ_per_mol": {"ωB97M-V": 70.2, "PBE0-D3(BJ)": 73.5, "r²SCAN-D4": 63.4, "LC-ωPBE-D3(BJ)": 71.9, "ωB97M-V in C-PCM": 92.5}, "energy_without_thermal_terms_by_ωB97M-V_kJ_per_mol": -13.2, "centre": "Si2", "centre's_charge": 1.96, "centre's_neighbours": [{"atoms": "Si2–O10", "group": "O(Si), which leaves", "length_ang": 1.656, "bond_order": 0.69, "charge": -1.01, "hydrogen_bonds_accepted": 0}, {"atoms": "Si2–F1", "group": "F", "length_ang": 1.678, "bond_order": 0.52, "charge": -0.64, "hydrogen_bonds_accepted": 0, "angle_from_the_leaving_atom": 92}, {"atoms": "Si2–F3", "group": "F", "length_ang": 1.732, "bond_order": 0.47, "charge": -0.62, "hydrogen_bonds_accepted": 0, "angle_from_the_leaving_atom": 91}, {"atoms": "Si2–O4", "group": "O(Si)", "length_ang": 1.696, "bond_order": 0.62, "charge": -0.97, "hydrogen_bonds_accepted": 1, "angle_from_the_leaving_atom": 118}, {"atoms": "Si2–O12", "group": "OH", "length_ang": 1.693, "bond_order": 0.65, "charge": -0.82, "hydrogen_bonds_accepted": 1, "angle_from_the_leaving_atom": 123}]}, {"point": "saddle 3", "what": "Between the two ends of its descents, H22 moves from O11 to O10.", "unstable_mode_per_cm": "501i", "that_mode_mostly_changes": ["O10–H22", "O11–H22"], "free_energy_at_25_C_kJ_per_mol": {"ωB97M-V": 80.3, "PBE0-D3(BJ)": 76.6, "r²SCAN-D4": 71.6, "LC-ωPBE-D3(BJ)": 75.5, "ωB97M-V in C-PCM": 96.7}, "energy_without_thermal_terms_by_ωB97M-V_kJ_per_mol": 6.9, "centre": "Si2", "centre's_charge": 1.98, "centre's_neighbours": [{"atoms": "Si2–O10", "group": "O(Si), which leaves", "length_ang": 1.826, "bond_order": 0.45, "charge": -0.91, "hydrogen_bonds_accepted": 1}, {"atoms": "Si2–F1", "group": "F", "length_ang": 1.629, "bond_order": 0.61, "charge": -0.59, "hydrogen_bonds_accepted": 0, "angle_from_the_leaving_atom": 88}, {"atoms": "Si2–F3", "group": "F", "length_ang": 1.685, "bond_order": 0.54, "charge": -0.63, "hydrogen_bonds_accepted": 0, "angle_from_the_leaving_atom": 177}, {"atoms": "Si2–O4", "group": "O(Si)", "length_ang": 1.645, "bond_order": 0.68, "charge": -1.02, "hydrogen_bonds_accepted": 0, "angle_from_the_leaving_atom": 89}, {"atoms": "Si2–O14", "group": "OH", "length_ang": 1.683, "bond_order": 0.66, "charge": -0.83, "hydrogen_bonds_accepted": 1, "angle_from_the_leaving_atom": 87}], "other_changing_bonds": [{"atoms": "O10–H22", "length_ang": 1.213, "bond_order": 0.4}, {"atoms": "O11–H22", "length_ang": 1.203, "bond_order": 0.42}]}, {"point": "intermediate 3", "what": "an adduct", "molecules": "Si₄H₈O₅F₂ + H₃O⁺ + 2 H₂O", "free_energy_at_25_C_kJ_per_mol": {"ωB97M-V": 76.8, "PBE0-D3(BJ)": 76.2, "r²SCAN-D4": 73.3, "LC-ωPBE-D3(BJ)": 74.4, "ωB97M-V in C-PCM": 88.9}, "energy_without_thermal_terms_by_ωB97M-V_kJ_per_mol": 0.5, "centre": "Si2", "centre's_charge": 2.0, "centre's_neighbours": [{"atoms": "Si2–O10", "group": "OH(Si), which leaves", "length_ang": 1.921, "bond_order": 0.37, "charge": -0.83, "hydrogen_bonds_accepted": 0}, {"atoms": "Si2–F1", "group": "F", "length_ang": 1.619, "bond_order": 0.62, "charge": -0.58, "hydrogen_bonds_accepted": 0, "angle_from_the_leaving_atom": 86}, {"atoms": "Si2–F3", "group": "F", "length_ang": 1.666, "bond_order": 0.56, "charge": -0.62, "hydrogen_bonds_accepted": 0, "angle_from_the_leaving_atom": 178}, {"atoms": "Si2–O4", "group": "O(Si)", "length_ang": 1.634, "bond_order": 0.69, "charge": -1.02, "hydrogen_bonds_accepted": 0, "angle_from_the_leaving_atom": 86}, {"atoms": "Si2–O14", "group": "OH", "length_ang": 1.666, "bond_order": 0.69, "charge": -0.85, "hydrogen_bonds_accepted": 1, "angle_from_the_leaving_atom": 85}]}, {"point": "saddle 4", "what": "Between the two ends of its descents, Si2–O10 breaks.", "unstable_mode_per_cm": "151i", "that_mode_mostly_changes": ["Si2–O10"], "free_energy_at_25_C_kJ_per_mol": {"ωB97M-V": 75.7, "PBE0-D3(BJ)": 77.9, "r²SCAN-D4": 73.0, "LC-ωPBE-D3(BJ)": 77.3, "ωB97M-V in C-PCM": 86.6}, "energy_without_thermal_terms_by_ωB97M-V_kJ_per_mol": 3.3, "note": "By ωB97M-V, with the thermal terms, it lies under a neighbouring minimum, and so is no barrier from that side.", "centre": "Si2", "centre's_charge": 2.02, "centre's_neighbours": [{"atoms": "Si2–O10", "group": "OH(Si), which leaves", "length_ang": 2.236, "bond_order": 0.21, "charge": -0.86, "hydrogen_bonds_accepted": 0}, {"atoms": "Si2–F1", "group": "F", "length_ang": 1.608, "bond_order": 0.62, "charge": -0.57, "hydrogen_bonds_accepted": 0, "angle_from_the_leaving_atom": 79}, {"atoms": "Si2–F3", "group": "F", "length_ang": 1.632, "bond_order": 0.6, "charge": -0.6, "hydrogen_bonds_accepted": 0, "angle_from_the_leaving_atom": 175}, {"atoms": "Si2–O4", "group": "O(Si)", "length_ang": 1.611, "bond_order": 0.75, "charge": -1.01, "hydrogen_bonds_accepted": 0, "angle_from_the_leaving_atom": 85}, {"atoms": "Si2–O13", "group": "OH", "length_ang": 1.645, "bond_order": 0.72, "charge": -0.85, "hydrogen_bonds_accepted": 1, "angle_from_the_leaving_atom": 80}]}, {"point": "the products' complex", "molecules": "Si₄H₈O₅F₂ + H₃O⁺ + 2 H₂O", "energy_without_thermal_terms_by_ωB97M-V_kJ_per_mol": -13.1, "centre": "Si2", "centre's_charge": 2.07, "centre's_neighbours": [{"atoms": "Si2–O10", "group": "OH(Si), which leaves", "length_ang": 3.569, "bond_order": 0, "charge": -0.88, "hydrogen_bonds_accepted": 1}, {"atoms": "Si2–F1", "group": "F", "length_ang": 1.592, "bond_order": 0.65, "charge": -0.57, "hydrogen_bonds_accepted": 0}, {"atoms": "Si2–F3", "group": "F", "length_ang": 1.598, "bond_order": 0.64, "charge": -0.57, "hydrogen_bonds_accepted": 0}, {"atoms": "Si2–O4", "group": "O(Si)", "length_ang": 1.593, "bond_order": 0.77, "charge": -1.02, "hydrogen_bonds_accepted": 0}, {"atoms": "Si2–O13", "group": "OH", "length_ang": 1.609, "bond_order": 0.79, "charge": -0.9, "hydrogen_bonds_accepted": 1}], "imaginary_modes_counted_as_real_per_cm": ["10i"]}], "barrier": {"range_over_the_methods_kJ_per_mol": 29.4, "that_range_as_percent_of_ωB97M-V's_barrier": 37, "by_ωB97M-V_it_runs": "from the separate reactants to saddle 3", "its_parts_by_ωB97M-V_kJ_per_mol": {"energy_in_a_vacuum": 86.9, "the_continuum": -80.0, "zero_point_energy": 7.2, "thermal_enthalpy": -8.2, "minus_T_times_entropy": 74.4}, "the_same_rise_by_the_structures'_B3LYP-D4_kJ_per_mol": 81.1}, "rates": [{"celsius": 25, "barrier_by_ωB97M-V_kJ_per_mol": 80.3, "log10_of_the_rate_per_second_with_1_mol_per_L_of_etchant": {"ωB97M-V": -1.3, "PBE0-D3(BJ)": -1.2, "r²SCAN-D4": -0.5, "LC-ωPBE-D3(BJ)": -1.1, "ωB97M-V in C-PCM": -5.7}, "log10_of_the_dilute_rate_constant_from_the_separate_reactants_by_ωB97M-V_L_per_mol_s": -1.3}, {"celsius": 80, "barrier_by_ωB97M-V_kJ_per_mol": 93.3, "log10_of_the_rate_per_second_with_1_mol_per_L_of_etchant": {"ωB97M-V": -0.9, "PBE0-D3(BJ)": -0.9, "r²SCAN-D4": -0.2, "LC-ωPBE-D3(BJ)": -0.7, "ωB97M-V in C-PCM": -4.7}}, {"celsius": 160, "barrier_by_ωB97M-V_kJ_per_mol": 112.0, "log10_of_the_rate_per_second_with_1_mol_per_L_of_etchant": {"ωB97M-V": -0.5, "PBE0-D3(BJ)": -0.5, "r²SCAN-D4": 0.2, "LC-ωPBE-D3(BJ)": -0.4, "ωB97M-V in C-PCM": -3.6}}], "net_reaction": {"about": "That bond's reaction with the neutral reagent, between separate molecules in the continuum with no explicit water, each at 1 mol/L but for water, which is pure. Against eight measured equilibria, ωB97M-V's net reactions are 28 kJ/mol (109%) too favourable for the four in which HF replaces a borate's OH, and 6 (47%) off on average for the rest.", "smiles": "F[Si]1(F)O[SiH2]O[SiH2]O[SiH2]O1 + O >> O[SiH2]O[SiH2]O[SiH2]O[Si](O)(F)F", "free_energy_at_25_C_kJ_per_mol": {"ωB97M-V": 27.1, "PBE0-D3(BJ)": 24.5, "r²SCAN-D4": 23.1, "LC-ωPBE-D3(BJ)": 27.9, "CCSD(T)": 31.7, "ωB97M-V in C-PCM": 27.1}, "energy_without_thermal_terms_by_ωB97M-V_kJ_per_mol": -6.6}, "other_saddles_or_held_points": {"about": "These are the structures' own B3LYP-D4 energies, with no thermal terms, above the reactants' complex. None is on the paths above.", "list": [{"between": ["intermediate 3", "an adduct"], "is_a_saddle": true, "changing_bonds_ang": ["O–H 1.15", "O–H 1.27"]}, {"between": ["the products' complex", "an adduct"], "is_a_saddle": true, "energy_kJ_per_mol": 64.5, "changing_bonds_ang": ["Si–O 2.24", "O–H 1.11", "O–H 1.33"]}]}, "starts_in_the_search": 10332, "series": ["SiF₂ in a ring of O and SiH₂, in which what changes is the ring's size", "SiF₂–O in the ring SiF₂O(SiH₂O)₃ with each etchant"], "structures_ang": {"the separate cluster": ["F 0.216 1.779 -2.897", "Si 0.269 1.749 -1.304", "F 0.567 3.257 -0.882", "O -1.157 1.310 -0.744", "Si -2.205 0.443 0.187", "O -1.357 -0.577 1.136", "Si -0.278 -1.796 1.329", "O 1.046 -1.501 0.409", "Si 2.200 -0.486 -0.142", "O 1.479 0.828 -0.828", "H -3.086 -0.313 -0.723", "H -2.938 1.386 1.047", "H 0.104 -1.834 2.753", "H -0.870 -3.065 0.868", "H 3.033 -0.002 0.974", "H 2.976 -1.178 -1.184"], "the reactants' complex": ["F 2.887 0.433 -2.657", "Si 1.598 0.647 -1.742", "F 1.926 1.968 -0.914", "O 1.461 -0.589 -0.740", "Si 0.752 -1.971 -0.189", "O -0.844 -1.688 0.089", "Si -2.232 -1.291 -0.716", "O -1.847 -0.544 -2.116", "Si -1.269 0.691 -3.014", "O 0.340 0.879 -2.694", "O -0.861 1.781 0.090", "O -1.066 -1.053 2.913", "O 0.262 1.056 2.305", "O 2.775 0.512 2.149", "H 0.905 -3.013 -1.220", "H 1.379 -2.314 1.095", "H -3.006 -0.394 0.162", "H -2.963 -2.527 -1.044", "H -1.385 0.322 -4.434", "H -1.969 1.946 -2.697", "H -1.809 1.883 0.270", "H -0.569 2.665 -0.185", "H 1.254 0.841 2.187", "H -0.620 -1.668 3.516", "H -1.103 -1.513 2.052", "H 3.050 0.071 1.329", "H -0.140 1.355 1.417", "H -0.231 0.203 2.593", "H 3.323 1.312 2.199"], "saddle 1": ["F 0.116 -3.156 -1.652", "Si 0.843 -1.977 -0.855", "F 2.137 -2.846 -0.358", "O 0.189 -1.565 0.565", "Si 0.547 -1.022 2.074", "O 1.626 0.205 1.952", "Si 2.116 1.588 1.231", "O 1.870 1.460 -0.402", "Si 2.412 0.577 -1.694", "O 1.579 -0.834 -1.730", "O -3.053 -1.227 0.274", "O -1.059 -0.928 -1.702", "O -2.479 1.207 0.789", "O -0.866 1.825 -1.064", "H 1.170 -2.098 2.867", "H -0.710 -0.533 2.670", "H 1.295 2.722 1.692", "H 3.554 1.762 1.500", "H 3.851 0.301 -1.520", "H 2.105 1.330 -2.919", "H -2.812 -1.865 0.967", "H -3.996 -1.376 0.094", "H -1.816 -1.153 -1.123", "H 0.069 1.958 -0.809", "H -0.989 0.046 -1.622", "H -2.720 0.215 0.634", "H -2.065 1.291 1.668", "H -1.124 2.596 -1.596", "H -1.791 1.499 0.068"], "intermediate 1": ["F 0.924 -3.402 0.395", "Si 0.577 -1.850 0.088", "F -0.174 -2.284 -1.361", "O 1.586 -0.770 -0.625", "Si 1.431 0.153 -1.980", "O -0.125 0.709 -2.081", "Si -1.631 0.199 -2.547", "O -2.437 -0.357 -1.234", "Si -2.367 -1.252 0.134", "O -0.816 -1.226 0.749", "O 2.178 0.962 2.331", "O -0.383 1.245 1.939", "O -0.560 2.723 -0.071", "O 1.529 -1.515 1.679", "H 1.746 -0.640 -3.184", "H 2.308 1.323 -1.818", "H -1.500 -0.854 -3.570", "H -2.357 1.382 -3.040", "H -3.209 -0.601 1.152", "H -2.779 -2.640 -0.136", "H 0.601 1.250 2.167", "H 2.751 1.437 1.705", "H 2.569 1.096 3.211", "H -0.502 1.878 1.101", "H -0.580 0.321 1.632", "H -1.440 3.116 -0.198", "H -0.410 2.149 -0.850", "H 1.826 -0.586 1.918", "H 1.244 -1.964 2.493"], "saddle 2": ["F -1.331 0.355 -2.377", "Si -0.744 -0.779 -1.257", "F -1.816 -1.887 -1.778", "O 0.767 -0.792 -1.918", "Si 1.618 0.210 -2.901", "O 1.571 1.743 -2.322", "Si 0.683 3.020 -1.811", "O -0.119 2.643 -0.434", "Si -1.316 1.788 0.289", "O -1.098 0.184 0.032", "O -1.555 -2.250 1.973", "O -0.062 -0.509 3.393", "O -0.165 -2.019 0.003", "O 1.620 -0.959 1.511", "H 1.068 0.185 -4.273", "H 3.022 -0.240 -2.872", "H 1.619 4.115 -1.496", "H -0.286 3.403 -2.860", "H -1.214 2.011 1.745", "H -2.624 2.226 -0.239", "H 1.988 -0.145 1.117", "H 0.117 -2.877 -0.356", "H -0.919 -2.203 1.006", "H 0.226 -0.717 4.298", "H -1.098 -1.650 2.626", "H -0.431 0.391 3.429", "H 0.989 -1.401 0.826", "H -1.533 -3.151 2.341", "H 1.023 -0.695 2.305"], "intermediate 2": ["F 1.432 -0.801 0.670", "Si 0.195 0.330 0.745", "F -1.151 1.416 0.847", "O -0.189 0.039 -0.881", "Si -1.269 0.838 -1.867", "O -0.904 2.429 -1.944", "Si -0.821 3.851 -1.128", "O 0.453 3.849 -0.102", "Si 1.121 3.185 1.244", "O 1.252 1.558 1.090", "O 0.472 -3.978 -0.244", "O -0.527 -0.620 1.945", "O 0.844 -2.053 -1.926", "O -0.223 -3.074 2.127", "H -1.065 0.260 -3.207", "H -2.651 0.642 -1.393", "H -0.585 4.911 -2.125", "H -2.076 4.069 -0.379", "H 2.489 3.723 1.365", "H 0.299 3.534 2.421", "H -0.207 -4.591 -0.578", "H 0.491 -3.279 2.758", "H 0.056 -3.431 1.220", "H 0.482 -1.193 -1.488", "H -1.383 -0.310 2.279", "H 0.716 -2.831 -1.271", "H 1.801 -1.941 -2.081", "H 1.282 -4.514 -0.161", "H -0.334 -2.016 2.068"], "saddle 3": ["F 0.657 1.698 -2.612", "Si -0.205 0.509 -1.909", "F -0.664 -0.078 -3.421", "O -1.749 0.819 -1.433", "Si -3.279 0.242 -1.370", "O -3.496 -0.406 0.125", "Si -2.721 -0.682 1.544", "O -1.306 0.152 1.574", "Si -0.493 1.481 1.068", "O 0.395 1.122 -0.297", "O 2.784 1.372 -0.045", "O 3.354 -0.758 1.476", "O 1.244 -1.984 0.634", "O 0.554 -0.947 -1.540", "H -3.492 -0.816 -2.376", "H -4.212 1.371 -1.540", "H -3.590 -0.224 2.646", "H -2.394 -2.116 1.658", "H 0.508 1.831 2.091", "H -1.432 2.584 0.802", "H 3.244 1.341 -0.902", "H 1.599 1.241 -0.200", "H 3.110 0.597 0.493", "H 4.176 -1.253 1.314", "H 3.355 -0.548 2.426", "H 0.524 -1.887 1.284", "H 2.073 -1.514 1.005", "H 0.951 -1.520 -0.259", "H 0.503 -1.626 -2.232"], "intermediate 3": ["F 1.430 -2.245 -1.636", "Si 1.428 -0.679 -1.226", "F 2.927 -0.415 -1.906", "O 0.617 0.372 -2.180", "Si 0.643 1.832 -2.927", "O -0.302 2.838 -2.037", "Si -1.201 2.875 -0.665", "O -1.545 1.337 -0.195", "Si -1.736 -0.226 -0.611", "O -0.270 -1.043 -0.406", "O 0.652 0.643 2.355", "O -0.299 -3.004 1.274", "O -0.831 -1.139 3.202", "O 1.927 -0.266 0.308", "H 2.013 2.377 -2.973", "H 0.051 1.678 -4.268", "H -0.426 3.501 0.423", "H -2.455 3.597 -0.947", "H -2.651 -0.882 0.337", "H -2.160 -0.350 -2.013", "H 0.000 -0.127 2.740", "H 0.106 1.400 2.078", "H -0.271 -1.832 0.241", "H 0.557 -3.458 1.356", "H -0.945 -3.697 1.058", "H -0.681 -1.916 2.609", "H -0.575 -1.425 4.094", "H 1.132 0.287 1.528", "H 2.866 -0.034 0.386"], "saddle 4": ["F 1.039 2.281 0.251", "Si -0.534 2.012 0.048", "F -1.012 3.572 0.021", "O -1.316 1.492 1.356", "Si -1.206 0.577 2.722", "O 0.326 0.618 3.285", "Si 1.944 0.420 3.130", "O 2.289 -0.300 1.698", "Si 1.828 -0.602 0.159", "O 0.262 -0.076 -0.044", "O -1.588 -1.898 -0.528", "O -0.244 -2.204 -2.861", "O -1.034 1.575 -1.457", "O 0.187 0.167 -3.303", "H -2.091 1.188 3.728", "H -1.591 -0.811 2.407", "H 2.587 1.747 3.174", "H 2.420 -0.461 4.213", "H 1.840 -2.057 -0.081", "H 2.708 0.133 -0.765", "H -0.775 -2.606 -3.569", "H -0.454 -0.760 -0.199", "H -1.633 -2.618 0.123", "H -0.806 -2.221 -2.044", "H 1.145 0.338 -3.264", "H -1.558 2.242 -1.932", "H 0.006 -0.904 -3.123", "H -0.248 0.698 -2.564", "H -2.490 -1.540 -0.583"], "the products' complex": ["F -2.124 -3.033 -1.434", "Si -1.693 -1.554 -1.037", "F -2.856 -0.600 -1.574", "O -0.337 -1.191 -1.791", "Si 0.941 -0.306 -2.329", "O 0.755 1.247 -1.858", "Si -0.205 2.580 -1.843", "O -1.364 2.396 -0.701", "Si -1.719 2.235 0.893", "O -1.001 0.868 1.492", "O 0.289 -3.041 1.837", "O 1.703 0.798 1.388", "O -1.625 -1.501 0.570", "O 2.298 -1.725 1.249", "H 0.959 -0.396 -3.800", "H 2.165 -0.837 -1.706", "H 0.651 3.735 -1.510", "H -0.879 2.725 -3.147", "H -1.224 3.423 1.620", "H -3.170 2.029 1.029", "H 2.548 -1.941 0.332", "H 0.158 -3.083 2.798", "H -0.490 -2.558 1.474", "H 1.987 1.290 0.597", "H -0.007 0.849 1.523", "H 2.153 1.229 2.135", "H -1.415 -0.616 1.000", "H 1.421 -2.295 1.510", "H 2.080 -0.730 1.283"]}, "run_times": ["search by a learned potential (OrbMol-v2) plus a model of solvation (29 atoms): 841 s on 32 vCPUs (AMD EPYC).", "convergence of saddles, with the descents to their ends, by B3LYP-D4 in C-PCM water, in PySCF, 6 runs (29 atoms): 483 to 1,246 s each on 16 vCPUs (AMD EPYC).", "relaxation of the lowest candidates by B3LYP-D4 in C-PCM water, in PySCF, 5 runs (29 atoms): 531 to 673 s each on 16 vCPUs (AMD EPYC, Intel Xeon).", "vibrations by B3LYP-D4 in C-PCM water, in PySCF, 9 runs (29 atoms): 667 to 1,508 s each on 32 vCPUs (AMD EPYC, Intel Xeon).", "def2-TZVPD single points in PySCF, in four functionals in SMD water, and in ωB97M-V also in C-PCM and a vacuum, 11 runs (29 atoms): 733 to 944 s each on 8 vCPUs (AMD EPYC, Intel Xeon).", "search by a learned potential (OrbMol-v2) plus a model of solvation, 3 runs (13 to 19 atoms): 50 to 424 s each on 16 vCPUs (AMD EPYC, Intel Xeon).", "relaxation of the lowest candidates by B3LYP-D4 in C-PCM water, in PySCF, 2 runs (16 to 19 atoms): 247 to 357 s each on 8 vCPUs (AMD EPYC).", "vibrations by B3LYP-D4 in C-PCM water, in PySCF, 2 runs (16 to 19 atoms): 256 to 418 s each on 16 vCPUs (AMD EPYC).", "relaxation of the lowest candidates by B3LYP-D4 in C-PCM water, in PySCF, 2 runs (3 to 13 atoms): 17 to 107 s each on 4 vCPUs (AMD EPYC).", "vibrations by B3LYP-D4 in C-PCM water, in PySCF, 2 runs (3 to 13 atoms): 7 to 149 s each on 4 vCPUs (AMD EPYC, Intel Xeon).", "search by a learned potential (OrbMol-v2) plus a model of solvation (3 atoms): 10 s on 4 vCPUs (AMD EPYC).", "def2-TZVPD single points in PySCF, in four functionals in SMD water, and in ωB97M-V also in C-PCM and a vacuum, 4 runs (3 to 19 atoms): 18 to 591 s each on 4 vCPUs (AMD EPYC, Intel Xeon)."]}